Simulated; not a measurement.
{"formula": "K", "space_group": "Im-3m", "property": "sound speeds, the Debye temperature, and rough estimates of the thermal conductivity", "method": {"name": "Christoffel's equation for sound, starting from the crystal as relaxed in AM05", "program": "VASP 6.6.1", "run_in": "AM05", "by_quantity": ["Debye temperature, longitudinal speed of sound, transverse speed of sound: AM05, from the elastic constants"], "in_general": "The elastic constants, from strained cells in the ground state's own method, give the speeds and the Debye temperature. Cahill's model gives the conductivity of a glass, and Slack's formula a rough one for the crystal, with no scattering calculated and the anharmonicity guessed from Poisson's ratio. In our test on 51 measured crystals, with r²SCAN's elastic constants, Slack's was typically off by a factor of 2.6, either way. The ground state's own program gives the stresses. Our own scripts fit the elastic constants to them, and apply the published formulas."}, "values": {"longitudinal_sound_speed_of_a_polycrystal_in_km/s": 2.42, "shear_sound_speed_of_a_polycrystal_in_km/s": 1.21, "Debye_mean_of_the_sound_speeds_in_km/s": 1.26, "highest_sound_speed_in_any_direction_in_km/s": 2.85, "lowest_sound_speed_in_any_direction_in_km/s": 0.64, "acoustic_impedance_of_a_polycrystal_in_MRayl": 2.1, "Debye_temperature_from_the_elastic_constants_in_K": 89, "least_lattice_thermal_conductivity_at_300_K_by_Cahill's_model_in_W/(m_K)": 0.15, "lattice_thermal_conductivity_at_300_K_by_Slack's_formula_in_W/(m_K)": null}, "structure": {"cell": {"a": 5.293}, "sites": [["K", "2a", 0, 0, 0]], "relaxed_in": "AM05", "starting_structure": "a measured one from the Crystallography Open Database"}, "notes_on_the_results": {"notes": ["Sound, from the elastic constants by VASP's AM05: in a polycrystal 2.42 km/s lengthwise and 1.21 in shear, from a bulk modulus of 3.4 GPa, a shear modulus of 1.3 GPa and a density of 0.88 g/cm³. Its acoustic impedance is 2.1 MRayl.", "The three waves' speeds in km/s are 2.12, 1.77 and 1.77 along a. Over all directions they range from 0.64 to 2.85.", "Debye temperature: 89 K, from a mean speed of 1.26 km/s, which is over the single crystal's directions and weights the slowest waves most.", "Cahill's model gives 0.15 W/(m K) at 300 K for the conductivity that its lattice would have as a glass, which is roughly the least that it could have.", "In AM05 it is a metal, whose electrons carry and scatter heat, so Slack's estimate is left out."]}, "run_times": {"this_calculation": ["The learned potential PET-OMat, finite-difference Hessian to precondition DFT's relaxation, 2 runs (1 atom): 1 s each on 4 vCPUs (AMD EPYC).", "VASP, AM05 relaxation in a fixed cell for the elastic constants, 2 runs (1 atom, 18×18×18 k-mesh, 1 step): 59 s to 1.8 min each on 16 vCPUs (AMD EPYC).", "Together these used 44 vCPU-minutes."]}}